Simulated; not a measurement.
{"formula": "TlRuF5", "space_group": "C2/c", "property": "Mössbauer parameters", "of": {"nucleus": "99Ru"}, "method": {"name": "r²SCAN", "program": "dft", "known_error": "In our tests its isomer shifts missed 11 measured ones by 0.06 mm/s on average, of a range of 1.9."}, "notes": ["The parameters are for atoms at rest. Velocities are for the γ ray of 89.4 keV. The coupling is eQVzz, for the excited level's tabulated quadrupole moment Q of +231 mb (Stone, IAEA, INDC(NDS)-0833, 2021).", "The hyperfine field rests on the calculated magnetic order, leaves out its orbital and dipolar parts, which can be as large, and isn't given as a value. In our tests on two oxides, with parallel spins, it was 0.9 and 2.9 times the measured one.", "The isomer shift is against Ru metal, from the density at the nucleus by a straight line that is fitted to the measured shifts of 11 sites. Four of those are complex ions, which we calculated in salts of our own choice. We haven't compared this nucleus's calculated couplings with measured ones.", "Spin–orbit coupling is left out, which can move the gradients at and beside Tl. In our tests it moved some heavy elements' by next to nothing, and Bi's in Bi₂Se₃ by over half.", "The gradients are those of the magnetic state, whose order, uneven filling of the orbitals or slight distortion can give a site a gradient or an asymmetry that the structure's symmetry forbids.", "The gradient at Ru depends on how its open d shell is filled, which spin–orbit coupling, left out here, can change. In our tests on four salts of Fe with nearly degenerate d orbitals, the splittings were mostly 1.6 to 3 times too large.", "The remaining notes are on the crystal's structure and ground state.", "The magnetic orders were compared without spin–orbit coupling, which is strong on Ru, and can change which is lowest.", "r²SCAN can choose the wrong magnetic order, or give one to a crystal that really has none."], "caution": "The crystal's structure or ground state is in some doubt; see the notes after the results.", "values": {"sites": {"Ru": {"isomer_shift_mm_per_s": -0.39, "quadrupole_coupling_mm_per_s": -1.4, "Vzz_1e21_V_per_m2": -18.1, "asymmetry": 0.67, "Vzz_axis": "at 66° to its shortest bond (to F)", "contact_hyperfine_field_T": null}}}, "structure": {"cell": {"a": 7.913, "b": 7.737, "c": 7.468, "beta": 94.14}, "sites": [["Tl", "4e", 0, 0.5157, 0.25], ["Ru", "4a", 0, 0, 0], ["F", "4e", 0, -0.0895, 0.25], ["F", "8f", 0.0741, 0.2274, 0.0743], ["F", "8f", 0.2295, 0.061, 0.4936]], "relaxed_in": "r²SCAN", "starting_structure": "a calculated one from the Alexandria database"}, "ground_state": {"method": "r²SCAN", "program": "dft", "energy_above_hull_meV_per_atom": 12, "magnetic_order": "antiferromagnetic"}, "notes_on_the_results": {"notes": ["At Ru the calculation gives a contact hyperfine field of size 41.2 T.", "By Löwdin's projections, Ru's d orbitals hold 5.87 electrons, and dxy + dx²−y² − (dxz + dyz)/2 − dz² is −0.39, with z along the axis of Vzz. These counts move charge from anions to cations, so they compare only between sites with like neighbours, and to about 0.03 electron. A positive imbalance makes Vzz more positive, but uneven p orbitals, which aren't counted, often outweigh it.", "The remaining notes are on the crystal's structure and ground state.", "The crystal's relaxation moved far from the starting structure.", "Against the structure on which the magnetic orders were first compared, the lowest one's relaxation strains the crystal by up to 2.1% and shifts atoms by up to 0.07 Å.", "Without a U, the gap in r²SCAN of a compound with moments on an open d shell can be several times too narrow."]}, "run_times": {"this_property": ["r²SCAN single point with electric field gradients (28 atoms, 96 k-points, spin-polarised): 50 s on 16 vCPUs (AMD EPYC).", "r²SCAN single point (28 atoms, 96 k-points, spin-polarised): 81 s on 16 vCPUs (Intel Xeon).", "Together these used 35 vCPU-minutes."]}}